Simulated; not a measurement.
{"material": "perovskite SrTiO₃ with 1 La for Sr and 1 Al for Ti in 4 formula units, in the lowest arrangement found, as a (001) film at +2% biaxial strain", "wanted": "its permittivity, soft modes and gap, as a capacitor's dielectric", "series": ["perovskite SrTiO₃ with 1 La for Sr and 1 Al for Ti in 4 formula units, in the lowest arrangement found, as a (001) film under biaxial strain: the strain changes", "perovskite SrTiO₃ with 1 La for Sr and 1 Al for Ti in 4 formula units, in the lowest arrangement found, as a (hkl) film at +2% biaxial strain: the film's plane changes"], "method": "Plane-wave PAW DFT in VASP 6.6.1 (a patched build, r10), at 0 K and without spin, in a neutral periodic cell, Sr₃LaTi₃AlO₁₂. It has a cutoff of 600 eV, mostly the GW potentials, a correction for Pulay stress, and 16 k-points, moved a quarter of a step off Γ. The learned potential PET-MAD searched for distortions from 33 shaken starts, and PBEsol relaxed its lowest 3 minima and went on from the lowest. As the cell repeats, its added La and Al atoms form endless rows of sites under 4 Å apart. Each functional relaxed the atoms and the lattice itself, and went on downhill wherever a vibration at Γ was unstable, alone or with a strain, whose stiffness was taken from the learned potential. So only distortions with this cell's period were tried. The film is a bulk cell with no surfaces, which can stretch and shear out of its plane. Its strain is counted from the stress-free cell's lattice in the same functional, made cubic at its own volume, and is positive in tension. Force constants are by central differences: along all 57 directions in PBEsol, and along the soft and polar ones (16 in r²SCAN+rVV10 and 16 in the LDA) in the others, with PBEsol's between the rest. Optical permittivities and Born charges are by perturbation theory, which VASP doesn't have for meta-GGAs. So each permittivity that is labelled r²SCAN+rVV10 has that functional's structure and forces, but PBEsol's optical part and Born charges on that structure. For fields of 1 MV/cm, the atoms are relaxed at fixed strain under the field's forces on their zero-field Born charges, with the symmetry that the field leaves. Gaps are on a finer mesh through Γ. A hybrid's is for the r²SCAN+rVV10 structure, as PBEsol's gap there plus the hybrid's change from it on a coarse mesh. The dielectric-dependent hybrid is PBE0 with its share of exact exchange set to 1 over PBEsol's mean optical permittivity there.", "definitions": "Permittivities are relative and at fixed strain, for one domain with classical ions at 0 K, and have no part from moving walls, hopping defects or carriers. a, b and c are the conventional axes of the ideal perovskite structure, as this cell deforms them. Where it shears them, values along a, b and c are along the three perpendicular directions that lie nearest to them. A mean is a third of the trace. A numerical range is for every force constant being 0.1 eV/Å² stiffer or softer, and a permittivity is given as over a value where a direction that carries a dipole is too flat to resolve. The permittivity between two fields is the change in electric displacement over the change in field, each applied to the relaxed cell. An axis's soft mode is the lowest transverse vibration that gives at least a tenth of the ions' permittivity along it, or else the one that gives most. Where several give about a tenth, a slight change in the forces can change which that is. Even with no strain, a film's plane can split equal vibrations, and so their share. A negative frequency is an imaginary one. A polar distortion is one that allows a polarisation which the ions on their ideal sites wouldn't, and may be only a dopant's off-centring. Shifts are from the nearest ideal sites, less the anions' mean shift. Their polarisation has no part from the electrons, and includes that of the atoms that move around a dopant or vacancy, which isn't ferroelectricity. Space groups hold within 0.012 Å, and coordinations are Hoppe's effective ones. A cell's framework is the bonds of the cations on Ti's sites, up to 1.3 times each one's mean length. The cell counts as its phase while it keeps most of the ideal framework's bonds, gains few others, and keeps roughly its shape, so it may be tilted, distorted, or rebuilt around a dopant.", "known_errors": ["Against measurements, where the first method is judged by marks that were set beforehand. In these checks alone, a cell with any polar distortion counts as having a 1/ε of 0, since none of the measured crystals is ferroelectric.", "1/ε of titanates and KTaO₃ at room temperature, in r²SCAN+rVV10, PBEsol and the LDA: 5 values are off by a mean 46%, 61% and 32%, or with signs −43%, −61% and −12% (mark 20%). That misses. Scored again afterwards, with each polar cell's own permittivity: 5 values are off by a mean 36%, 42% and 32%, or with signs −33%, −41% and −12%.", "1/ε of rutile, titanates and BaZrO₃ under 50 K, in r²SCAN+rVV10, PBEsol and the LDA: 6 values are off by a mean 32%, 49% and 31%, or with signs −27%, −49% and −2.7% (mark 20%). That misses.", "1/ε between undoped oxides or their axes, in r²SCAN+rVV10, PBEsol and the LDA: 20 changes are off by 23%, 24% and 26% of their mean size (mark 50%); the sign is right in 20, 20 and 20 of 20 (mark 80%). That passes. Scored again afterwards, with each polar cell's own permittivity: 20 changes are off by 24%, 26% and 26% of their mean size; the sign is right in 20, 19 and 20 of 20.", "1/ε with doping or alloying, in rutile, perovskites and MgO, where Al in rutile has only a sign, in r²SCAN+rVV10, PBEsol and the LDA: 7 changes are off by 132%, 122% and 136% of their mean size (mark 50%); the sign is right in 8, 5 and 7 of 10 (mark 80%). That misses. Scored again afterwards, with each polar cell's own permittivity: 7 changes are off by 62%, 72% and 63% of their mean size; the sign is right in 8, 6 and 7 of 10.", "Whether a crystal, alloy or strained film is ferroelectric when cold, in r²SCAN+rVV10, PBEsol and the LDA: it's right in 17, 15 and 17 of 19 (mark 80%). That passes.", "Anatase's soft mode under strain, with no measurement on strained rutile, in r²SCAN+rVV10, PBEsol and the LDA: 3 changes are off by 113%, 121% and 62% of their mean size (mark 50%); the sign is right in 3, 3 and 3 of 3 (mark 100%). That misses.", "SrTiO₃'s permittivity between ±1 MV/cm at room temperature, from a fit that is probably extrapolated, and which of two directions in rutile a field lowers more, in r²SCAN+rVV10, PBEsol and the LDA: 1 value is off by 39%, 54% and 17%, or with signs 39%, 54% and 17% (mark 30%); the sign is right in 1, 1 and 1 of 1 (mark 100%). That misses.", "Undoped oxides' soft modes at room temperature, in r²SCAN+rVV10, PBEsol and the LDA: 11 values are off by a mean 17%, 27% and 15%, or with signs −14%, −27% and −9% (mark 15%). That misses.", "Lattice constants from rutile to RuO₂, IrO₂ and SnO₂, in r²SCAN+rVV10, PBEsol and the LDA: 6 changes are off by 10%, 17% and 16% of their mean size (mark 20%); the sign is right in 6, 6 and 6 of 6 (mark 100%). That passes.", "Undoped oxides' lattice constants at room temperature, in r²SCAN+rVV10, PBEsol and the LDA: 12 values are off by a mean 0.2%, 0.3% and 1.2%, or with signs −0.2%, −0.3% and −1.2% (mark 0.5%). That passes.", "Undoped oxides' optical permittivity, which for the first method is PBEsol's on its structure, in r²SCAN+rVV10, PBEsol and the LDA: 7 values are off by a mean 15%, 16% and 15%, or with signs 15%, 16% and 15% (mark 10%). That misses.", "Undoped oxides' gaps, mostly optical ones, in HSE06, the dielectric-dependent hybrid, r²SCAN+rVV10, PBEsol and the LDA: 18 values are off by a mean 8%, 6%, 29%, 42% and 40%, or with signs −2.6%, 3.0%, −29%, −42% and −40% (mark 10%); 11 changes are off by 38%, 20%, 38%, 48% and 43% of their mean size (mark 50%); the sign is right in 10, 11, 10, 9 and 10 of 11 (mark 80%). That passes.", "Undoped SrTiO₃ is slightly ferroelectric here in r²SCAN+rVV10 and PBEsol, but not in the LDA, so a change that undoes this can raise its permittivity. The real crystal isn't polar even when cold, because of its ions' quantum motion, which is left out here.", "A ferroelectric cell's permittivity is that of one frozen domain. So a dopant or strain that makes it more polar can lower it here, and yet raise it at room temperature, by bringing the Curie point nearer. No such permittivity has a check against measurements.", "A finer k-mesh moved a soft mode's force constant by up to 0.1 eV/Å² in rutile, anatase and SrTiO₃, which is about 3% of a permittivity of 100, and 30% of one of 1,000. Equivalent axes can differ by as much. Four cases were repeated whole on finer meshes, which moved their gaps by under 1%.", "In the first 63 repeats in Quantum ESPRESSO, with other potentials, PBEsol's 1/ε differed by a median 3%. Soft crystals differed more: KTaO₃'s permittivity was about 330 here and 2,500 there, and BaO's 109 and 75.", "A doped cell is one arrangement, and not an average over them. So the arrangement, and the cell's shape, can decide the sign of a change, and of a trend with the share.", "The learned potential slightly favours polar forms. Of the first 135 cells that were searched again from another seed, two ended lower, by 1 and 4 meV per formula unit. "], "doubts": ["Some of these results are doubtful; see the notes after them."], "static_permittivity_normal_to_the_film": {"r²SCAN+rVV10": 51.5, "PBEsol": 55.5, "LDA": 49.7}, "static_permittivity_along_a_b_c": {"r²SCAN+rVV10": [227, 146, 51.5], "PBEsol": [118, 122, 55.5], "LDA": [650, 207, 49.6]}, "mean_static_permittivity": {"r²SCAN+rVV10": 141, "PBEsol": 98.4, "LDA": 302}, "principal_static_permittivities": {"r²SCAN+rVV10": [50.9, 144, 230], "PBEsol": [53.9, 112, 129], "LDA": [49.3, 154, 700]}, "optical_permittivity_along_a_b_c": {"PBEsol on the r²SCAN+rVV10 structure": [5.64, 5.64, 5.72], "PBEsol": [5.56, 5.6, 5.67], "LDA": [5.65, 5.73, 5.71]}, "normal to the film": {"static_permittivity's_numerical_range": {"r²SCAN+rVV10": [50.1, 54.5], "PBEsol": [53.5, "no upper bound"], "LDA": [48.2, 51.8]}, "permittivity_between_fields_of_±1_MV_per_cm": {"r²SCAN+rVV10": 51.3, "PBEsol": 55.2, "LDA": 50.3}, "polarisation_gained_in_each_field_uC_per_cm2": {"r²SCAN+rVV10": [4.48, 4.43], "PBEsol": [4.87, 4.73], "LDA": [4.48, 4.25]}, "energy_stored_in_each_field_J_per_cm3": {"r²SCAN+rVV10": [2.24, 2.2], "PBEsol": [2.44, 2.35], "LDA": [1.95, 2.11]}}, "soft_mode_along_a_b_c_per_cm": {"r²SCAN+rVV10": [75, 42, 159], "PBEsol": [88, 43, 132], "LDA": [27, 27, 137]}, "its_share_of_the_ions'_permittivity": {"r²SCAN+rVV10": [0.66, 0.3, 0.2], "PBEsol": [0.18, 0.27, 0.12], "LDA": [0.39, 0.3, 0.17]}, "the_cell's_lowest_and_highest_optical_vibration_per_cm": {"PBEsol": [43, 800]}, "gap_eV": {"r²SCAN+rVV10": 2.39, "PBEsol": 2.15, "LDA": 1.95, "HSE06": 3.52, "dielectric-dependent hybrid": 3.59}, "dielectric-dependent_hybrid's_share_of_exact_exchange": 0.176, "space_group": {"r²SCAN+rVV10": "P1, with a polar distortion", "PBEsol": "P1, with a polar distortion", "LDA": "P1, with a polar distortion"}, "a_b_c_A": {"r²SCAN+rVV10": [3.943, 3.943, 3.816], "PBEsol": [3.937, 3.937, 3.81], "LDA": [3.902, 3.902, 3.776]}, "angles_deg": {"r²SCAN+rVV10": [89.9, 90.0, 90.0], "PBEsol": [89.9, 90.0, 90.0], "LDA": [89.9, 90.0, 90.0]}, "volume_per_formula_unit_A3": {"r²SCAN+rVV10": 59.31, "PBEsol": 59.06, "LDA": 57.48}, "mean_polar_shift_of_Ti_along_a_b_c_A": {"r²SCAN+rVV10": [-0.029, 0.054, -0.007], "PBEsol": [-0.047, 0.065, -0.006], "LDA": [-0.013, 0.03, -0.007]}, "polarisation_of_the_ions'_shifts_by_formal_charges_uC_per_cm2": {"r²SCAN+rVV10": 8.5, "PBEsol": 11.4, "LDA": 4.8}, "mean_angle_at_the_anions_that_join_octahedra_deg": {"r²SCAN+rVV10": 170.0, "PBEsol": 168.1, "LDA": 168.8}, "as_a_film": {"normal_along_a_b_c": [0.0, 0.0, 1.0], "mean_stress_in_the_plane_GPa": {"r²SCAN+rVV10": 6.3, "PBEsol": 5.7, "LDA": 6.6}, "energy_over_the_stress-free_cell_meV_per_formula_unit": {"r²SCAN+rVV10": 55.5, "PBEsol": 50.3, "LDA": 56.6}}, "what_explains_them_in_r²SCAN+rVV10": {"by_element": {"Sr": {"mean_bond_A": 2.741, "shortest_bond_A": 2.59, "coordination": 11.3, "largest_shift_A": 0.07, "mean_PBEsol_born_charge_along_a_b_c_e": [2.59, 2.6, 2.57]}, "La": {"mean_bond_A": 2.679, "shortest_bond_A": 2.533, "coordination": 10.8, "largest_shift_A": 0.11, "mean_PBEsol_born_charge_along_a_b_c_e": [4.23, 4.34, 4.12]}, "Ti": {"mean_bond_A": 1.955, "shortest_bond_A": 1.898, "coordination": 5.9, "largest_shift_A": 0.08, "mean_PBEsol_born_charge_along_a_b_c_e": [6.23, 6.22, 6.63]}, "Al": {"mean_bond_A": 1.94, "shortest_bond_A": 1.899, "coordination": 5.9, "largest_shift_A": 0.03, "mean_PBEsol_born_charge_along_a_b_c_e": [3.93, 3.91, 3.98]}, "O": {"largest_shift_A": 0.23, "mean_PBEsol_born_charge_along_a_b_c_e": [-2.89, -2.89, -2.98]}}, "framework's_bonds": {"ideal": 24, "lost": 0, "new": 0}, "valence_edge": {"over_the_mean_potential_at_the_oxygen_cores_eV": 122.13, "elements'_shares": {"O": 0.97}}, "conduction_edge": {"over_the_mean_potential_at_the_oxygen_cores_eV": 124.52, "elements'_shares": {"Ti": 0.92, "O": 0.05}}}, "changes": {"from": "perovskite SrTiO₃ with 1 La for Sr and 1 Al for Ti in 4 formula units, in the lowest arrangement found, as a (001) film at 0% biaxial strain", "1000 over the static permittivity normal to the film": {"r²SCAN+rVV10": 2.9, "PBEsol": 3.0, "LDA": 1.6, "methods_agree_on_the_sign": "yes"}, "1000 over the mean static permittivity": {"r²SCAN+rVV10": 0.7, "PBEsol": 1.5, "LDA": -7.0, "methods_agree_on_the_sign": "no"}, "the permittivity between fields of ±1 MV/cm normal to the film": {"r²SCAN+rVV10": -8.7, "PBEsol": -10.2, "LDA": -3.5, "methods_agree_on_the_sign": "yes"}, "the gap, in eV": {"r²SCAN+rVV10": 0.03, "PBEsol": 0.11, "LDA": -0.07, "HSE06": 0.03, "dielectric-dependent hybrid": 0.03, "methods_agree_on_the_sign": "no"}}, "r²SCAN+rVV10_structure": {"cell_A": [[3.943, 3.943, 0.0], [3.943, -3.943, 0.0], [0.003, -0.008, -7.632]], "fractional_positions": {"Sr": "0.0014 0.9961 0.4946; 0.9992 0.9989 0.0084; 0.4980 0.4972 0.0052", "La": "0.5045 0.4900 0.4901", "Ti": "0.0011 0.4911 0.7533; 0.5031 0.9903 0.7508; 0.5025 0.9971 0.2483", "Al": "0.0004 0.4987 0.2502", "O": "0.9587 0.4978 0.4973; 0.0287 0.5085 0.0024; 0.2447 0.2493 0.7315; 0.5319 0.0158 0.5006; 0.2523 0.2583 0.2681; 0.4634 0.9970 0.9989; 0.2652 0.7407 0.7233; 0.2526 0.7456 0.2736; 0.7393 0.2640 0.7663; 0.7568 0.7637 0.7610; 0.7494 0.2531 0.2349; 0.7467 0.7468 0.2415"}}, "notes_on_the_results": {"doubts": ["In PBEsol a vibration that carries a dipole is so soft that the static permittivity normal to the film is uncertain by more than 20%.", "The functionals differ more than twofold on the polarisation of its ions' shifts, so their static permittivities are for different states.", "The dopants have one of several orientations to the film, the same at every strain. In the stress-free cell, PBEsol's permittivity is 68.8 normal to this plane, and 68.8 to 189 over the planes that are equivalent without dopants or distortions.", "In r²SCAN+rVV10, PBEsol and the LDA the cell is polar, so its permittivity may be a frozen ferroelectric's, and far from that at room temperature.", "In the LDA a vibration is so flat that the space group, and the directions of any tilts or polarisation, aren't settled."]}, "run_times": ["a search with the learned potential PET-MAD, 2 runs (20 atoms): 79 to 183 s each on 16 vCPUs (AMD EPYC, Intel Xeon).", "PBEsol relaxation in VASP, 6 runs (20 atoms): 177 to 348 s each on 16 vCPUs (AMD EPYC, Intel Xeon).", "PBEsol forces on displaced atoms in VASP, 14 runs (20 atoms): 586 to 1,162 s each on 16 vCPUs (AMD EPYC, Intel Xeon).", "r²SCAN+rVV10 relaxation in VASP, 3 runs (20 atoms): 877 to 1,617 s each on 16 vCPUs (AMD EPYC, Intel Xeon).", "PBEsol permittivity and Born charges by perturbation theory in VASP, 3 runs (20 atoms): 465 to 788 s each on 16 vCPUs (AMD EPYC, Intel Xeon).", "r²SCAN+rVV10 forces on displaced atoms in VASP, 12 runs (20 atoms): 472 to 952 s each on 16 vCPUs (AMD EPYC, Intel Xeon).", "r²SCAN+rVV10 relaxation under constant forces in VASP, 2 runs (20 atoms): 885 to 968 s each on 16 vCPUs (AMD EPYC, Intel Xeon).", "r²SCAN+rVV10 levels on a fine mesh in VASP (20 atoms): 469 s on 16 vCPUs (AMD EPYC).", "PBEsol relaxation under constant forces in VASP, 2 runs (20 atoms): 221 to 562 s each on 16 vCPUs (AMD EPYC, Intel Xeon).", "PBEsol levels on a fine mesh in VASP, 3 runs (20 atoms): 118 to 237 s each on 16 vCPUs (AMD EPYC, Intel Xeon).", "LDA relaxation in VASP, 2 runs (20 atoms): 315 to 410 s each on 16 vCPUs (AMD EPYC, Intel Xeon).", "LDA forces on displaced atoms in VASP, 6 runs (20 atoms): 126 to 825 s each on 16 vCPUs (AMD EPYC, Intel Xeon).", "LDA permittivity and Born charges by perturbation theory in VASP (20 atoms): 672 s on 16 vCPUs (AMD EPYC).", "LDA relaxation under constant forces in VASP, 2 runs (20 atoms): 242 to 706 s each on 16 vCPUs (AMD EPYC).", "LDA levels on a fine mesh in VASP (20 atoms): 204 s on 16 vCPUs (AMD EPYC).", "HSE06 single point in VASP, 2 runs (20 atoms): 337 to 439 s each on 32 vCPUs (AMD EPYC).", "dielectric-dependent hybrid single point in VASP (20 atoms): 296 s on 32 vCPUs (AMD EPYC)."]}